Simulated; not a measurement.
{"formula": "LiTlZnTe2", "space_group": "C2/m", "property": "orbital make-up of the electronic states", "method": {"name": "r²SCAN+rVV10, with Löwdin's projections of the states", "program": "our DFT code", "known_error": "In our tests on 61 crystals, our DFT code and VASP agreed within 0.05 eV on a centre and 1 point on a share nine times in ten, but another choice of orbitals often changes a share by 10 to 60% of itself, and typically moves a centre by 0.1 eV, or by 0.3 for an early metal's d and 0.7 for a metal's p."}, "notes": ["Our DFT code projects the states on free atoms' orbitals, made orthogonal by Löwdin's method, and our own script averages over energy, so counts and shares are approximate.", "A shell's centre is the mean energy of the middle 80% of its filled states, over all its element's atoms, and its marks are the means around their 10% and 90% points. Its count includes its share of the bonds, so a formally empty shell has one too.", "In our tests against measurement (in arXiv:1505.05245 and arXiv:2007.11150), r²SCAN put the d states of Zn and Cd 1.6 to 3.2 eV too high.", "Energies are from the valence-band top, and states are counted down to −17 eV. A shell may have gaps between its marks, so its centre is a mean and needn't be a level. Weight in a distant band can pull a mark far out, and the centre too.", "The shares of the highest filled and the lowest empty state are means over any states that are degenerate with them. Those within 0.3 eV can differ, since a flatter band nearby can outweigh that state.", "The rest of the states lies in shells that aren't named, such as most elements' outer s, or in no orbital, as between the atoms. At the lowest empty state it is so large that the named shells are a poor description. Most metals' empty p shells aren't projected on, so their neighbours' counts and shares take in part of that weight.", "These states are calculated without spin–orbit coupling, which would split Te 5p and Tl 6p.", "The remaining notes are on the crystal's structure and ground state.", "The gap in r²SCAN+rVV10 is typically 20 to 30% too narrow, by our tests.", "With spin–orbit coupling a gap in r²SCAN+rVV10 is usually too narrow, so it needn't be nearer the real one than the gap without."], "values": {"filled_shells": {"Tl 6s": {"electrons_per_atom": 1.9, "centre_eV": -4.81, "lower_mark_eV": -6.1, "upper_mark_eV": -1.2}, "Tl 6p": {"electrons_per_atom": 1.1, "centre_eV": null, "lower_mark_eV": null, "upper_mark_eV": -1.0}, "Zn 3d": {"electrons_per_atom": 10.0, "centre_eV": -6.85, "lower_mark_eV": -6.9, "upper_mark_eV": -6.7}, "Te 5s": {"electrons_per_atom": 1.8, "centre_eV": -10.67, "lower_mark_eV": -11.4, "upper_mark_eV": -7.9}, "Te 5p": {"electrons_per_atom": 4.9, "centre_eV": -1.93, "lower_mark_eV": -4.6, "upper_mark_eV": -0.6}}, "shares_within_0.3_eV_of_the_valence_band_top_percent": {"Te 5p": 85, "Tl 6s": 9, "Tl 6p": 2, "Zn 3d": 2, "the rest": 3}, "shares_within_0.3_eV_of_the_conduction_band_bottom_percent": {"Tl 6p": 49, "Te 5p": 10, "Te 5s": 5, "Tl 6s": 1, "the rest": 36}, "shares_of_the_highest_filled_state_percent": {"Te 5p": 91, "Tl 6s": 4, "Zn 3d": 2, "Tl 6p": 2, "the rest": 1}, "shares_of_the_lowest_empty_state_percent": {"Tl 6p": 45, "Te 5p": 10, "Te 5s": 3, "the rest": 42}}, "structure": {"cell": {"a": 14.13, "b": 4.438, "c": 11.156, "beta": 126.27}, "sites": [["Li", "4i", 0.1384, 0, 0.4222], ["Tl", "4i", 0.3326, 0, 0.8671], ["Zn", "4i", 0.4556, 0, 0.3111], ["Te", "4i", 0.0794, 0, 0.845], ["Te", "4i", 0.3301, 0, 0.4176]], "relaxed_in": "r²SCAN+rVV10", "starting_structure": "a calculated one from the Alexandria database"}, "ground_state": {"method": "r²SCAN+rVV10", "program": "our DFT code", "energy_above_hull_meV_per_atom": 42, "magnetic_order": "none"}, "notes_on_the_results": {"notes": ["Part of Tl 6p lies far down, among the s bands, which pull its lower mark down to −10.7 eV, and can pull its centre too, which comes out at −3.63 eV, so neither is given as a value."]}, "run_times": {"this_property": ["Our DFT code, r²SCAN+rVV10 single point with density of states (10 atoms, 6×6×6 k-mesh, 14×14×14 k-mesh for the density of states): 94 s on 16 vCPUs (Intel Xeon)."]}}